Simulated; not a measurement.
{"formula": "BaMoCoP2", "space_group": "I-4m2", "property": "orbital make-up of the electronic states", "method": {"name": "r²SCAN, with Löwdin's projections of the states", "program": "our DFT code", "known_error": "In our tests on 61 crystals, our DFT code and VASP agreed within 0.05 eV on a centre and 1 point on a share nine times in ten, but another choice of orbitals often changes a share by 10 to 60% of itself, and typically moves a centre by 0.1 eV, or by 0.3 for an early metal's d and 0.7 for a metal's p."}, "notes": ["Our DFT code projects the states on free atoms' orbitals, made orthogonal by Löwdin's method, and our own script averages over energy, so counts and shares are approximate.", "A shell's centre is the mean energy of the middle 80% of its filled states, over all its element's atoms, and its marks are the means around their 10% and 90% points. Its count includes its share of the bonds, so a formally empty shell has one too.", "Energies are from the Fermi level, and states are counted down to −12 eV, or −17 for Ba 5p, Mo 4d and P 3p. A shell may have gaps between its marks, so its centre is a mean and needn't be a level. Weight in a distant band can pull a mark far out, and the centre too.", "Densities of states are of both spins, and are converged to about 5%, except beside narrow peaks and in dips. Those at the Fermi level are averaged over about 0.1 eV, so beside a steep edge they take in its tail.", "The rest of the states lies in shells that aren't named, such as most elements' outer s, or in no orbital, as between the atoms. Most metals' empty p shells aren't projected on, so their neighbours' counts and shares take in part of that weight.", "The empty d shell of Ba is projected on for the shares, and not for the counts.", "The d shell of Ba is wide enough to take in part of the neighbours' states, so its weight at the Fermi level can be too high.", "These states are calculated without spin–orbit coupling, which would split Ba 5p.", "The remaining notes are on the crystal's structure and ground state.", "r²SCAN puts the magnetic metals Cr, Fe and Co too low in energy beside many of their compounds, so one that has been made can seem unstable, most of all where that element is among its competing phases.", "r²SCAN can give a metal moments that are too large, or that the real one lacks, and can choose the wrong order."], "structure": {"cell": {"a": 3.914, "c": 12.977}, "sites": [["Ba", "2a", 0, 0, 0], ["Mo", "2c", 0, 0.5, 0.25], ["Co", "2d", 0, 0.5, 0.75], ["P", "4e", 0, 0, 0.3492]], "relaxed_in": "r²SCAN", "starting_structure": "a calculated one from the Alexandria database"}, "values": {"filled_shells": {"Ba 5p": {"electrons_per_atom": 6.0, "centre_eV": -14.08, "lower_mark_eV": -14.6, "upper_mark_eV": -13.2}, "Mo 4d": {"electrons_per_atom": 5.6, "centre_eV": -2.82, "lower_mark_eV": -6.9, "upper_mark_eV": -0.4}, "Co 3d": {"electrons_per_atom": 7.9, "centre_eV": -2.15, "lower_mark_eV": -4.3, "upper_mark_eV": -0.7}, "P 3p": {"electrons_per_atom": 4.0, "centre_eV": -3.95, "lower_mark_eV": -5.5, "upper_mark_eV": -1.8}}, "states_at_the_fermi_level_per_eV_per_atom": 0.64, "mean_states_per_eV_per_atom_in_ranges_from_the_fermi_level": {"−1.5 to 0 eV": 0.76, "−0.3 to 0 eV": 0.51, "0 to 0.3 eV": 0.65, "0 to 1.5 eV": 0.56}, "shares_at_the_fermi_level_percent": {"Co 3d": 41, "Mo 4d": 39, "P 3p": 9, "Ba 5d": 6, "the rest": 5}, "states_at_the_fermi_level_per_eV_per_atom_of_its_element": {"Ba 5d": 0.2, "Mo 4d": 1.26, "Co 3d": 1.33, "P 3p": 0.14}}, "ground_state": {"method": "r²SCAN", "program": "our DFT code", "energy_above_hull_meV_per_atom": 39, "magnetic_order": "antiferromagnetic"}, "notes_on_the_results": {"notes": ["Within 1.5 eV of the Fermi level the density of states, per eV and atom and averaged over about 0.1 eV, is highest (1.24) at −0.95 eV. It stays above half of that from −1.18 to −0.38 eV. Within 1.5 eV of the Fermi level it is lowest (0.34) at +1.25 eV."]}, "run_times": {"this_property": ["Our DFT code, r²SCAN single point with density of states, 2 runs (10 atoms, 7×7×7 k-mesh, 2,028-point k-mesh for the density of states, spin-polarised): 2.0 min each on 16 vCPUs (AMD EPYC).", "Of these, the runs added for the analysis of the shells (methods run: r²SCAN) used 33 vCPU-minutes.", "Of these, the runs added for the analysis of the Fermi level (methods run: r²SCAN) used 32 vCPU-minutes.", "A calculation may also rest on runs that weren't added for it."]}}